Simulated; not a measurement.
{"formula": "Ba3Sn2", "space_group": "P4_32_12", "property": "dielectric response", "method": {"name": "r²SCAN perturbation theory, at 0 K", "program": "dft", "known_error": "In our tests against measurements, in r²SCAN, electronic permittivities of main-group and closed-shell compounds were typically 4% too high (65 crystals), and static ones from 20 to 40 were 16% off (20, mostly measured at room temperature)."}, "notes": ["In our tests on crystals that have gaps under 1.5 eV and no Pb or Bi, the electronic permittivity was up to 40% off.", "The indices and the reflectance, at normal incidence, hold well below the gap and above the vibrations, and the polarisability is by Clausius and Mossotti's relation. A single permittivity is a mean over directions, and the single index and the reflectance follow from the mean electronic permittivity. The principal indices are listed lowest first, and the birefringence is their spread.", "Tensors have x along a and y in the plane of a and b, and a Born tensor is that of the atom at its site's listed position, with a row for each direction of the field. An element's sites are numbered in the structure's order.", "The listed frequencies are harmonic, at Γ and transverse, with each degenerate set given once. Stability away from Γ wasn't calculated.", "The static permittivity is for a cell that keeps its shape, so it leaves out any part from a piezoelectric strain.", "The values leave out spin–orbit coupling."], "caution": "Some of these results are doubtful; see the notes after them.", "values": {"static_permittivity": 27.9, "electronic_permittivity": 18.8, "ionic_permittivity": 9.07, "refractive_index": 4.34, "principal_refractive_indices": [4.31, 4.348, 4.348], "birefringence": 0.038, "reflectance_below_the_gap": 0.391, "electronic_polarisability_Å3_per_formula_unit": 41.1, "static_permittivity_tensor": [[28.1, 0, 0], [0, 28.1, 0], [0, 0, 27.3]], "electronic_permittivity_tensor": [[18.9, 0, 0], [0, 18.9, 0], [0, 0, 18.6]], "born_charges_e": [{"site": "Ba1", "mean": 2.21, "tensor": [[1.97, -0.49, -0.4], [-0.49, 1.97, 0.4], [0.45, -0.45, 2.69]]}, {"site": "Ba2", "mean": 1.86, "tensor": [[2.07, -0.15, 0.38], [-0.08, 1.95, 0.13], [0.35, 0.5, 1.55]]}, {"site": "Sn", "mean": -2.96, "tensor": [[-2.86, 0.4, 0.4], [-0.04, -3.12, 0.42], [-0.14, 0.55, -2.9]]}], "infrared_active_frequencies_cm-1": [29, 49, 51, 54, 54, 60, 63, 69, 70, 72, 77, 82, 82, 85, 85, 92, 99, 105, 108, 108, 142], "permittivity_that_each_adds": [0.31, 0.07, 1.43, 0.19, 0.03, 0.02, 0.03, 0.56, 0.01, 0.02, 2.41, 0.06, 0.08, 0.14, 0.24, 1.79, 0.2, 0.68, 0.79, 0.02, 0.01], "other_optical_frequencies_cm-1": [32, 35, 35, 52, 56, 59, 61, 63, 67, 70, 71, 75, 82, 82, 85, 88, 89, 102, 104, 109, 140, 143], "highest_polar_longitudinal_frequency_cm-1": 142}, "structure": {"cell": {"a": 6.68, "c": 18.021}, "sites": [["Ba", "4a", 0.1765, 0.1765, 0], ["Ba", "8b", 0.0834, 0.3411, 0.386], ["Sn", "8b", 0.0851, 0.1723, 0.7974]], "relaxed_in": "r²SCAN", "starting_structure": "a calculated one from the Materials Project"}, "ground_state": {"method": "r²SCAN", "program": "dft", "energy_above_hull_meV_per_atom": 0, "magnetic_order": "none"}, "notes_on_the_results": {"notes": ["The k-mesh may be coarse for the vibrations. It wasn't refined further, since a small error in their forces would change the static permittivity by under 4%.", "The least direct gap is only 0.78 eV in r²SCAN, whose gaps are usually too narrow, so the electronic permittivity and the figures that grow with it may be too large. In our tests r²SCAN's ε∞ was 7% above measurement in GaAs, but 29% in Cu₂O, whose band edge has d states.", "Of the 9.07 that the ions add to the mean permittivity, 2.41 comes from the vibration at 77 cm⁻¹ (kinetic energy 55% Sn and 45% Ba), 1.79 from that at 92 cm⁻¹ (61% Sn and 39% Ba) and 1.43 from that at 51 cm⁻¹ (84% Ba and 16% Sn). The lowest vibration that adds 0.1 or more is at 29 cm⁻¹ (61% Ba and 39% Sn), and adds 0.31. The polar vibrations' mean frequency, weighted by what each adds and taken over inverse squares, is 67 cm⁻¹.", "The lowest optical vibration's kinetic energy is 61% Ba and 39% Sn, and the highest one's 93% Sn.", "The remaining notes are on the crystal's structure and ground state.", "At its size, the gap in r²SCAN is typically 20 to 40% too narrow, by our tests, and can be under half the real one."]}, "run_times": {"this_property": ["r²SCAN DFPT Γ-point phonons, permittivity and Born charges with their ground state (20 atoms, 50 k-points, further k-points of its own for the field's response): 5.9 min on 16 vCPUs (AMD EPYC)."]}}